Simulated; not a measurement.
{"formula": "Pt2Ag5Au5", "space_group": "C2/m", "property": "band gap", "method": {"name": "HSE06, without phonons or spin–orbit coupling", "program": "dft", "known_error": "In our tests HSE06 closed several narrow gaps, of up to 0.3 eV, and an optical one of 0.75 eV. A zero can also be false where the real crystal has a lower symmetry."}, "structure": {"cell": {"a": 12.041, "b": 4.151, "c": 9.042, "beta": 115.77}, "sites": [["Pt", "4i", 0.4162, 0, 0.7477], ["Ag", "2a", 0, 0, 0], ["Ag", "4i", 0.0822, 0, 0.75], ["Ag", "4i", 0.1675, 0, 0.4997], ["Au", "2d", 0, 0.5, 0.5], ["Au", "4i", 0.2478, 0, 0.2491], ["Au", "4i", 0.3368, 0, 0.0006]], "relaxed_in": "r²SCAN", "starting_structure": "a calculated one from the Alexandria database"}, "values": {"band_gap_eV": 0.0, "band_gap_with_spin_orbit_eV": null}, "ground_state": {"method": "r²SCAN", "program": "dft", "energy_above_hull_meV_per_atom": 21, "band_gap_eV": 0.0, "band_gap_with_spin_orbit_eV": 0.0, "magnetic_order": "none"}, "notes_on_the_results": {"notes": ["HSE06 with spin–orbit coupling wasn't run, since so plain a metal would have no gap with it either."]}, "run_times": {"this_property": ["HSE06 single point with band energies (12 atoms, 100 k-points, bands at 8 k-points): 50 s on 16 vCPUs (AMD EPYC)."]}}